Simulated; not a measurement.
{"material": "amorphous Bi₅₅Pb₄₅ oxide", "nominal_atomic_percent": {"Bi": 24.18, "O": 56.04, "Pb": 19.78}, "how_its_cells_were_made": "The learned potential PET-MAD-S 1.6 cooled 6 melts of about 99 atoms (starting temperature 4100 to 4400 K) at 90 to 97 K/ps, with its pressure corrected to DFT's, to 45% of their starting temperature, and then to 300 K in a few ps. VASP, in r²SCAN+rVV10 without spin, then relaxed each glass's atoms and volume at 0 K. Springs kept the hot anions from pairing. So fast a quench leaves more disorder than a real glass has, and the composition may really crystallise or unmix.", "cells": 6, "density": {"method": "The volume that VASP's r²SCAN+rVV10 gave after the learned potential's quench.", "known_error": "It was 4% from the measured density (root mean square) in 45 oxide glasses and dense films.", "caution": "Some of these results are doubtful; see the notes after them.", "g_per_cm3": 8.23, "notes_on_the_results": {"caution": ["In cell 4, 12% of the volume lies over 2.2 Å from any atom, where another cell of this glass has 4%. Such holes can put the density, the conductivity and the dielectric constants far under a dense film's."]}}, "thermal_conductivity": {"method": "Calculated by the harmonic theory of Allen and Feldman, in r²SCAN+rVV10 without spin, by our plane-wave PAW DFT code. That relaxed each cell's atoms again at its volume, to 0.003 eV/Å, and found its force constants by perturbation theory, at 500 eV and Γ. They were interpolated to 4×4×4 wavevectors, with the long-ranged forces of the Born charges. A mode's diffusivity sums its couplings to the others by the heat flux, and we gave that sum's delta function a Gaussian's standard deviation of 0.59 to 0.63 meV, which is four spacings of the lower half of the modes. The modes have Bose–Einstein statistics, and the structure is frozen at every temperature. Anharmonicity, the long free paths of sound waves, any electrons' heat and a film's interfaces are left out.", "known_error": "It usually reads low, and it failed its check on films. For about 55 bulk oxide glasses at room temperature, it gave a median 0.8 of the measured value, and 0.65 to 1.1 for eight in ten. About a quarter of those were measured as diffusivities, which we multiplied by our own heat capacities. For 19 oxide and nitride films the median was 0.8 too, but that range was 0.5 to 1.6, and it predicted the changes between one laboratory's films no better than assuming none. In–Zn and In–Ga–Zn oxides read 0.45 to 0.75, and no oxide of Hf or Zr could be checked. Other temperatures are nearly unchecked, and the cold values can be much lower still, as Si₃N₄'s was at 100 K.", "numerical_tests": "In tests on three to fourteen oxide cells each, other k-points, a higher cutoff or HSE06 moved the value at 300 K by under 2%. Twice the atoms moved Al₂O₃'s by 2%, and SiO₂'s by −1 ± 8%. VASP's force constants, with our own sum, agreed within 3% in two cells.", "cautions": ["Some of these results are doubtful; see the notes after them."], "at_300_k_w_per_m_k": 0.359, "its_standard_error_over_the_cells": 0.007, "by_cell_at_300_k_w_per_m_k": {"1": 0.362, "2": 0.375, "3": 0.37, "4": 0.329, "5": 0.353, "6": 0.363}, "thermal_diffusivity_at_300_k_mm2_per_s": 0.203, "by_temperature_w_per_m_k": {"100 K": 0.21, "150 K": 0.269, "200 K": 0.311, "250 K": 0.339, "300 K": 0.359, "400 K": 0.382, "500 K": 0.394, "600 K": 0.401}, "notes_on_the_results": {"cautions": ["In cells 1 and 4, some interpolated modes away from Γ are imaginary, and are left out."]}}, "minimum_thermal_conductivity": {"method": "Cahill and Pohl's formula, for comparison, with the speeds of sound from Voigt's averages of VASP's r²SCAN+rVV10 elastic constants. For those a learned potential proposed how the ions follow a strain.", "known_error": "For about 75 oxides and nitrides, the value at 300 K was a median 1.0 times the measured one, and 0.7 to 1.6 for eight in ten. Such cells' Young's moduli average about a fifth under the measured ones, so the speeds are probably a tenth low.", "longitudinal_and_transverse_speeds_km_per_s": [2.18, 1.2], "at_300_k_w_per_m_k": 0.34, "at_high_temperature_w_per_m_k": 0.34}, "thermodynamics": {"method": "Our harmonic sums over the same r²SCAN+rVV10 modes of our DFT code, at constant volume.", "known_error": "They weren't checked against measurements. They leave out anharmonicity, expansion, the glass transition and the configurational entropy.", "heat_capacity_j_per_g_k": {"100 K": 0.129, "150 K": 0.164, "200 K": 0.188, "250 K": 0.204, "300 K": 0.215, "400 K": 0.227, "500 K": 0.234, "600 K": 0.238}, "vibrational_entropy_at_300_k_j_per_k_and_mole_of_atoms": 32.7, "zero_point_energy_mev_per_atom": 44.2}, "vibrations": {"method": "Our sums over the same harmonic r²SCAN+rVV10 modes and Allen–Feldman diffusivities of our DFT code, with the cells pooled. A participation ratio is 1 where all atoms share a mode's energy equally.", "known_error": "They weren't checked against measurements. In four cells of various glasses, VASP's wavenumbers agreed within about 5 cm⁻¹ (root mean square). So small a cell describes the lowest band poorly, and overstates a localised mode's participation ratio.", "columns": ["per cent of the modes", "their mean diffusivity in mm²/s", "per cent of the conductivity at 300 K", "their mean participation ratio at Γ", "per cent of the infrared intensity at Γ, by the Born charges of every cell"], "by_wavenumber_per_cm": {"0 to 50": [12.2, 0.291, 20.0, 0.28, 0.8], "50 to 100": [18.8, 0.175, 18.6, 0.3, 2.3], "100 to 150": [13.4, 0.122, 9.0, 0.3, 3.9], "150 to 200": [7.9, 0.154, 6.5, 0.26, 7.8], "200 to 250": [6.5, 0.233, 7.9, 0.23, 11.9], "250 to 300": [5.9, 0.229, 6.7, 0.2, 11.6], "300 to 350": [6.4, 0.224, 6.6, 0.19, 12.7], "350 to 400": [6.6, 0.226, 6.6, 0.2, 12.4], "400 to 450": [5.5, 0.227, 5.1, 0.2, 12.0], "450 to 500": [5.5, 0.265, 5.5, 0.21, 9.7], "500 to 550": [4.8, 0.269, 4.4, 0.19, 6.9], "550 to 600": [3.7, 0.2, 2.3, 0.15, 4.5], "600 to 650": [2.3, 0.108, 0.7, 0.08, 2.7], "650 to 700": [0.5, 0.04, 0.1, 0.04, 0.8]}}, "dielectric_response": {"method": "Perturbation theory in r²SCAN+rVV10 by our DFT code, on a shifted 2×2×2 mesh, with the ions' part from the harmonic modes at Γ. One soft mode can dominate that part in a cell, so these are medians over every cell.", "known_error": "These weren't themselves checked against measurements. In 356 oxide cells both constants were a median 2% above those of a method in VASP, whose static constant erred by about 25% against measured oxides. That one was 1.6 to 1.8 times too high for five of nine films with much La or Zr, and only 0.4 to 0.6 of the four highest measured constants, those of Nb₂O₅, SrTa₂O₆, LaLuO₃ and a bismuth borate.", "electronic_dielectric_constant": 5.3, "static_dielectric_constant": 25.1, "mean_born_charges_e": {"Bi": 3.71, "O": -2.58, "Pb": 2.77}}, "run_times": ["r²SCAN+rVV10 relaxation, perturbation theory with a field and Allen–Feldman sums in our DFT code, 6 runs (98 to 100 atoms): 906 to 2,484 s each on 16 vCPUs (AMD EPYC)."]}